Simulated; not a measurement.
{"formula": "Y4Al2O", "space_group": "I4/mmm", "property": "electric field gradients and quadrupole couplings", "method": {"name": "r²SCAN", "program": "dft", "known_error": "In our tests on 74 crystals, 83 quadrupole couplings of various elements lay typically 10% from the measured ones, and within 25% four times in five, though small ones can be far off."}, "notes": ["The gradients are for atoms at rest. Vzz is the tensor's principal value of largest size. A coupling is the size of eQVzz/h, for the isotope's tabulated quadrupole moment Q (Stone, IAEA, INDC(NDS)-0833, 2021). A site's number counts its element's sites in the structure's order."], "caution": "Some of these results are doubtful; see the notes after them.", "structure": {"cell": {"a": 4.583, "c": 16.069}, "sites": [["Y", "4c", 0, 0.5, 0], ["Y", "4e", 0, 0, 0.1697], ["Al", "4e", 0, 0, 0.3641], ["O", "2a", 0, 0, 0]], "relaxed_in": "r²SCAN", "starting_structure": "a calculated one from the Alexandria database"}, "values": {"sites": {"Y1": {"Vzz_1e21_V_per_m2": -6.0, "asymmetry": 0.62}, "Y2": {"Vzz_1e21_V_per_m2": 2.26, "asymmetry": 0.0}, "Al": {"Vzz_1e21_V_per_m2": -0.61, "asymmetry": 0.0, "Vzz_axis": "along c (towards a neighbouring Y)", "isotope": "27Al", "quadrupole_coupling_size_MHz": 2.17, "highest_NQR_line_MHz": 0.65}, "O": {"Vzz_1e21_V_per_m2": 4.47, "asymmetry": 0.0, "isotope": "17O", "quadrupole_coupling_size_MHz": 2.77, "highest_NQR_line_MHz": 0.831}}}, "ground_state": {"method": "r²SCAN", "program": "dft", "energy_above_hull_meV_per_atom": 81, "magnetic_order": "none"}, "notes_on_the_results": {"notes": ["By Löwdin's projections, Al's p orbital along the axis of Vzz holds 0.94 electrons, and the two across it 0.91 each on average. These counts move charge from anions to cations, so they compare only between sites with like neighbours, and to about 0.03 electron. In our tests an imbalance of under 0.2 electron followed the gradient poorly.", "At Y1, Y2 and O, a coarser mesh of k-points may change the gradient by up to a quarter, or by 0.04 × 10²¹ V/m² where it is small."]}, "run_times": {"this_property": ["r²SCAN single point with electric field gradients (7 atoms, 2,352 k-points): 9 s on 16 vCPUs (AMD EPYC).", "r²SCAN single point with electric field gradients (7 atoms, 1,125 k-points): 14 s on 4 vCPUs (AMD EPYC).", "r²SCAN single point (7 atoms, 512 k-points): 11 s on 4 vCPUs (AMD EPYC).", "Together these used 4.1 vCPU-minutes."]}}